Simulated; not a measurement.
{"formula": "PrH2Cl", "space_group": "R-3m", "property": "refractive index and optical absorption", "method": {"name": "r²SCAN+rVV10 by independent particles, moved to HSE06's gap, without excitons, local fields, phonons or spin–orbit coupling", "program": "our DFT code", "known_error": "We have no test with 4f electrons held in the core, and in our tests on 54 other crystals with direct gaps over 1.2 eV, it missed the refractive index measured below the gap by 3% on average."}, "notes": ["Local fields would lower the index and the absorption most for light polarised perpendicular to its layers. In our tests on four layered semiconductors, that index less the one within the layers was 0.2 to 0.6 too high, so a large birefringence may be half the real one, and a small one many times too small or of the wrong sign. The 4f electrons of Pr are held in the core, so every transition from or to them is missing, and the real crystal can absorb light below these onsets.", "The onsets share the error of HSE06's gap. In our tests on six semiconductors with 4f electrons in the core, HSE06's gap was narrower than the measured one, mostly an edge of absorption, by 0.35 eV on average and by up to 0.6.", "Coordinates of k are in the reciprocal axes of the conventional cell.", "The remaining notes are on the crystal's structure and ground state.", "Pr is calculated as trivalent, with its 4f electrons held in the core, so their moment and levels are left out. Its PAW file is pslibrary's, regenerated with an added f projector that was set by agreement with VASP.", "The gap in r²SCAN+rVV10 is usually too narrow, but the 4f levels that are left out, above all Pr's and Tb's, can really lie inside a wide gap, and make the real one narrower still."], "values": {"refractive_index_at_long_wavelengths": 2.17, "electronic_permittivity": 4.72, "refractive_index_at_589_nm": 2.31, "refractive_index_at_589_nm_by_polarisation": {"across c": 2.41, "along c": 2.11}, "birefringence_at_long_wavelengths": 0.201, "birefringence_at_589_nm": 0.299, "abbe_number": null, "onset_of_direct_absorption_at_1_per_μm_eV": 2.72, "onset_above_band_gap_eV": 0.1, "onset_of_direct_absorption_at_10_per_μm_eV": 2.77, "direct_absorption_at_589_nm_per_μm": 0, "efficiency_of_an_ideal_solar_cell_0.5_μm_thick_by_direct_absorption_percent": 8.1}, "structure": {"cell": {"a": 3.923, "c": 29.77}, "sites": [["Pr", "6c", 0, 0, 0.1092], ["H", "6c", 0, 0, 0.188], ["H", "6c", 0, 0, 0.4507], ["Cl", "6c", 0, 0, 0.2848]], "relaxed_in": "r²SCAN+rVV10", "starting_structure": "a calculated one, made by putting other elements into a structure from the Materials Project or the Crystallography Open Database and relaxing it with the learned potential PET-OMat"}, "ground_state": {"method": "r²SCAN+rVV10", "program": "our DFT code", "energy_above_hull_meV_per_atom": 0, "magnetic_order_without_4f_moments": "none"}, "notes_on_the_results": {"notes": ["Every transition is moved up by 0.42 eV, which makes the least direct gap 2.72 eV, as in HSE06. The band gap in HSE06 is 2.62 eV, and without phonons nothing is absorbed between the two.", "The transition across r²SCAN+rVV10's least direct gap, at the zone-boundary point k = (0, 0, 1.5), is allowed: its Kane energy 2|p|²/m is 10.15 eV, as a mean over polarisations (15 across c and 0.00 along c). That is summed over the 2 transitions within about 0.03 eV of the lowest.", "Some polarisation reaches 1 per μm at 2.72 eV, and at 2.98 eV all of them do, a spread of 0.26 eV. By axis, it is first reached at 2.72 eV across c and 2.98 eV along c.", "Up to 10 eV, the mean ε₂, smoothed by 0.1 eV, has peaks of 1.8 at 3.0 eV, 5.0 at 5.8 eV and 6.8 at 8.0 eV.", "The mean index rises by 0.1913 from 656 to 486 nm, for an Abbe number of 6.9, which doesn't count, since the crystal absorbs at or near those wavelengths.", "Sunlight (AM1.5G) offers 4.8 mA/cm² above the band gap of 2.62 eV, of which a film 500 nm thick on a mirror, with no reflection at its front, absorbs 3.8 by direct transitions. With only the radiative loss of a perfect absorber with that gap, a film's efficiency would be 8.1%."]}, "run_times": {"this_property": ["Our DFT code, HSE06 single point with band energies (8 atoms, 100 k-points, bands at 4 k-points): 26 s on 16 vCPUs (AMD EPYC).", "Our DFT code, r²SCAN+rVV10 single point with independent-particle optics, 2 runs (8 atoms, 144 k-points): 15 s (1 k-point for the optics, 23 empty bands) and 1.9 min (38 empty bands, k·p interpolation between the k-points) on 4 vCPUs (Intel Xeon).", "Together these used 16 vCPU-minutes."]}}